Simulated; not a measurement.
{"formula": "Ni2Ge", "space_group": "P6_3/mmc", "property": "shifts of the vibrations at Γ with pressure", "method": {"name": "harmonic modes at Γ, from force constants by perturbation theory in r²SCAN, in cells with 2% less and more volume, with the shape and atoms relaxed", "program": "The DFT code, with our own scripts for the modes and their slopes", "known_error": "In our only test on a metal, Sb, the slope was nearly twice the measured one, while in 14 insulators without moments, half of 62 measured slopes, all under 10 cm⁻¹ per GPa, were met within 0.4."}, "notes": ["A Grüneisen parameter is −d ln ν/d ln V, and a slope is that times the frequency over the bulk modulus, both at zero pressure and 0 K.", "In our tests, two codes' Grüneisen parameters differed by up to 0.15 for lines above 170 cm⁻¹, and mostly by up to 0.4 for those from 90 to 150, and none under 90 was compared. For a line near 90 cm⁻¹ that pressure softens fast, they were −5.9 and −4.4.", "In our tests on 20 non-magnetic metals in r²SCAN, 1.5 times the k-points along each axis changed the highest line's Grüneisen parameter by 3% or less in 18, and by 10 and 14% in the other two.", "The k-points can move a metal's low modes far: in our tests a denser mesh raised one by half in one metal, and made a large imaginary one real in another.", "The remaining notes are on the crystal's structure and ground state.", "A real form can lie above another if it is made at high pressure or temperature. DFT can also misrank two forms, as r²SCAN puts rutile above anatase, and hcp Co above bcc."], "caution": "Some of these results are doubtful; see the notes after them.", "structure": {"cell": {"a": 3.979, "c": 5.034}, "sites": [["Ni", "2a", 0, 0, 0], ["Ni", "2c", "1/3", "2/3", 0.25], ["Ge", "2d", "1/3", "2/3", 0.75]], "relaxed_in": "r²SCAN", "starting_structure": "a calculated one from the Materials Project"}, "values": {"highest_mode_slope_cm-1_per_GPa": 2.6, "highest_mode_gruneisen_parameter": 1.75, "least_gruneisen_parameter_of_modes_from_50_cm-1": -0.3, "modes": [{"frequency_cm-1": 98, "symmetry": "E2g", "allowed_in": "Raman", "gruneisen_parameter": 2.0, "slope_cm-1_per_GPa": 1.0, "kinetic_energy_and_motion": "Ge 53%, Ni 47%"}, {"frequency_cm-1": 98, "symmetry": "B1g", "allowed_in": "neither Raman nor infrared", "gruneisen_parameter": -0.3, "slope_cm-1_per_GPa": -0.2, "kinetic_energy_and_motion": "Ni 52%, Ge 48%"}, {"frequency_cm-1": 124, "symmetry": "A2u", "allowed_in": "infrared", "gruneisen_parameter": 5.2, "slope_cm-1_per_GPa": 3.3, "kinetic_energy_and_motion": "Ge 62%, Ni 38%; stretches Ni–Ge"}, {"frequency_cm-1": 126, "symmetry": "E2u", "allowed_in": "neither Raman nor infrared", "gruneisen_parameter": 3.7, "slope_cm-1_per_GPa": 2.4, "kinetic_energy_and_motion": "Ni 100%"}, {"frequency_cm-1": 169, "symmetry": "A2u", "allowed_in": "infrared", "gruneisen_parameter": 2.8, "slope_cm-1_per_GPa": 2.4, "kinetic_energy_and_motion": "Ni 100%"}, {"frequency_cm-1": 181, "symmetry": "E1u", "allowed_in": "infrared", "gruneisen_parameter": 2.93, "slope_cm-1_per_GPa": 2.7, "kinetic_energy_and_motion": "Ni 77%, Ge 23%; stretches Ni–Ge"}, {"frequency_cm-1": 205, "symmetry": "B1g", "allowed_in": "neither Raman nor infrared", "gruneisen_parameter": 3.25, "slope_cm-1_per_GPa": 3.4, "kinetic_energy_and_motion": "Ge 52%, Ni 48%; stretches Ni–Ge"}, {"frequency_cm-1": 265, "symmetry": "B2u", "allowed_in": "neither Raman nor infrared", "gruneisen_parameter": 2.62, "slope_cm-1_per_GPa": 3.5, "kinetic_energy_and_motion": "Ni 100%"}, {"frequency_cm-1": 292, "symmetry": "E1u", "allowed_in": "infrared", "gruneisen_parameter": 1.68, "slope_cm-1_per_GPa": 2.5, "kinetic_energy_and_motion": "Ni 61%, Ge 39%; stretches Ni–Ge"}, {"frequency_cm-1": 297, "symmetry": "E2g", "allowed_in": "Raman", "gruneisen_parameter": 1.75, "slope_cm-1_per_GPa": 2.6, "kinetic_energy_and_motion": "Ni 53%, Ge 47%; stretches Ni–Ge"}], "bulk_modulus_GPa": 196, "percent_change_of_axes_for_1_percent_of_volume": {"a": 0.28, "c": 0.44}}, "ground_state": {"method": "r²SCAN", "program": "dft", "energy_above_hull_meV_per_atom": 33, "magnetic_order": "none"}, "notes_on_the_results": {"notes": ["If it's really a metal, free electrons largely hide the infrared lines.", "Its harmonic spectrum, by frozen waves, has a mode of 39i cm⁻¹ at M, so the crystal may distort at 0 K, and all of this is for the undistorted structure.", "The remaining notes are on the crystal's structure and ground state.", "Another structure of this formula, one from the Materials Project in space group Pnma, lies 30 meV per atom below the crystal."]}, "run_times": {"this_property": ["r²SCAN relaxation in a fixed cell, 5 runs (6 atoms, 1,470 k-points, 1 step): 11 to 12 s each on 4 vCPUs (AMD EPYC), summing to 58 s.", "r²SCAN DFPT Γ-point phonons with their ground state, 3 runs (6 atoms, 1,470 k-points): 5.2 to 7.8 min each on 16 vCPUs, summing to 19 min.", "Together these used 5.0 vCPU-hours."]}}